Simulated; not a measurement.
{"formula": "Sr2CaAsN", "space_group": "Imma", "property": "Seebeck coefficient against doping and temperature", "of": {"carriers": "electrons"}, "method": {"name": "Boltzmann equation at a constant relaxation time, on r²SCAN's bands with spin–orbit coupling and without rVV10", "program": "The DFT code and BoltzTraP2 26.3.1", "known_error": "In our tests on 18 doped crystals with gaps under 1 eV in r²SCAN, it missed 76 measured coefficients by 24 μV/K in the median, and nine in ten by under 100."}, "notes": ["BoltzTraP2 interpolated the bands from 109 k-points that symmetry leaves distinct, and misses further points near the edges by about 1 meV.", "Each mass is that of one parabolic band with as many electrons and the same conductivity or Seebeck coefficient. Those are of the electrons alone, and count the undoped crystal's own among them.", "The values without an axis are for grains of all orientations side by side.", "While one sign of carrier conducts, the coefficient depends on how the relaxation time changes with energy, and not on its length. The second set of values has scattering in proportion to the density of states, which in doped crystals missed measurements by more, nearly always falling short, and sometimes had the wrong sign.", "Doping only moves the Fermi level in the static crystal's bands, which is crude at 10²¹ per cm³. Phonon drag and polarons are left out, and whether the crystal can be so doped or so heated isn't calculated."], "caution": "Some of these results are doubtful; see the notes after them.", "structure": {"cell": {"a": 7.134, "b": 9.409, "c": 7.241}, "sites": [["Sr", "8g", 0.25, 0.0302, 0.25], ["Ca", "4e", 0, 0.25, 0.9323], ["As", "4e", 0, 0.25, 0.516], ["N", "4a", 0, 0, 0]], "relaxed_in": "r²SCAN+rVV10", "starting_structure": "a calculated one, made by putting other elements into a structure from the Materials Project or the Crystallography Open Database and relaxing it with the learned potential PET-OMat"}, "values": {"net_doping_per_cm3": [1e+18, 1e+19, 1e+20, 1e+21], "seebeck_coefficient_microvolt_per_K": {"300 K": [-322, -144, -45, null], "600 K": [-421, -232, -96, null], "900 K": [-404, -299, -148, null]}, "seebeck_coefficient_with_scattering_by_density_of_states_microvolt_per_K": {"300 K": [-264, -95, -9, null], "600 K": [-354, -165, -29, null], "900 K": [-378, -217, -58, null]}, "seebeck_coefficient_by_axis_microvolt_per_K": {"a": {"300 K": [-319, -141, -41, null], "600 K": [-415, -225, -88, null], "900 K": [-388, -289, -136, null]}, "b": {"300 K": [-334, -157, -58, null], "600 K": [-444, -255, -117, null], "900 K": [-435, -328, -171, null]}, "c": {"300 K": [-321, -143, -43, null], "600 K": [-418, -228, -93, null], "900 K": [-406, -295, -145, null]}}, "conductivity_over_relaxation_time_1e18_per_ohm_m_s": {"300 K": [0.11, 0.99, 6.8, null], "600 K": [0.089, 0.85, 6.5, null], "900 K": [0.094, 0.74, 6.1, null]}, "conductivity_over_relaxation_time_by_axis_1e18_per_ohm_m_s": {"a": {"300 K": [0.15, 1.4, 8.7, null], "600 K": [0.12, 1.2, 8.2, null], "900 K": [0.12, 0.98, 7.6, null]}, "b": {"300 K": [0.05, 0.49, 4.5, null], "600 K": [0.048, 0.47, 4.5, null], "900 K": [0.056, 0.46, 4.4, null]}, "c": {"300 K": [0.12, 1.1, 7.1, null], "600 K": [0.097, 0.93, 6.8, null], "900 K": [0.1, 0.79, 6.4, null]}}, "undoped_seebeck_coefficient_microvolt_per_K": {"600 K": -207, "900 K": -154}, "undoped_seebeck_coefficient_with_scattering_by_density_of_states_microvolt_per_K": {"600 K": -467, "900 K": -353}, "undoped_seebeck_coefficient_by_axis_microvolt_per_K": {"a": {"600 K": -142, "900 K": -126}, "b": {"600 K": -192, "900 K": -189}, "c": {"600 K": -314, "900 K": -171}}, "undoped_conductivity_over_relaxation_time_1e18_per_ohm_m_s": {"600 K": 0.0023, "900 K": 0.048}, "undoped_conductivity_over_relaxation_time_by_axis_1e18_per_ohm_m_s": {"a": {"600 K": 0.0034, "900 K": 0.066}, "b": {"600 K": 0.0013, "900 K": 0.028}, "c": {"600 K": 0.0023, "900 K": 0.05}}, "undoped_carriers_of_each_sign_per_cm3": {"600 K": 1.7e+16, "900 K": 4.3e+17}, "fermi_level_above_the_conduction_band_bottom_eV": {"300 K": [-0.03, 0.05, 0.23, null], "600 K": [-0.12, 0.01, 0.21, null], "900 K": [-0.24, -0.06, 0.18, null]}, "conductivity_mass_in_electron_masses": {"300 K": [0.27, 0.28, 0.41, null], "600 K": [0.32, 0.33, 0.43, null], "900 K": [0.37, 0.38, 0.46, null]}, "seebeck_mass_in_electron_masses": {"300 K": [0.26, 0.27, 0.33, null], "600 K": [0.29, 0.29, 0.37, null], "900 K": [0.33, 0.34, 0.43, null]}, "highest_power_factor_over_relaxation_time_1e10_W_per_m_K2_s": {"300 K": 3.1, "600 K": 11, "900 K": 23}, "doping_at_that_power_factor_per_cm3": {"300 K": 6e+20, "600 K": 6e+20, "900 K": 7e+20}, "seebeck_coefficient_at_that_power_factor_microvolt_per_K": {"300 K": -33, "600 K": -63, "900 K": -87}, "with_a_coefficient_of_at_least_100_microvolt_per_K": {"highest_power_factor_over_relaxation_time_1e10_W_per_m_K2_s": {"300 K": 2.1, "600 K": 6.0, "900 K": 21}, "doping_at_that_power_factor_per_cm3": {"300 K": 1e+19, "600 K": 9e+19, "900 K": 4e+20}, "seebeck_coefficient_at_that_power_factor_microvolt_per_K": {"300 K": -142, "600 K": -100, "900 K": -101}}, "gap_of_these_bands_eV": 0.73}, "ground_state": {"method": "r²SCAN+rVV10", "program": "dft", "energy_above_hull_meV_per_atom": 16, "magnetic_order": "none"}, "notes_on_the_results": {"notes": ["The undoped crystal's own electrons and holes change the coefficient by 10 μV/K or more up to 10¹⁸ per cm³ at 900 K, and the second set's often at heavier doping and lower temperature too. Those values hang on the gap, and on giving electrons and holes the same relaxation time. r²SCAN usually makes a gap too narrow. HSE06 gives these bands a gap of 1.09 eV.", "The bands have a gap of 0.73 eV, against a gap of 0.73 eV without spin–orbit coupling.", "Within 0.3 eV of their bottom, the conduction bands have minima at Γ (one valley).", "The undoped values hang on the gap, and the coefficient above all on the assumption that electrons and holes have the same relaxation time. At 600 K they hold only for a perfect crystal, since a real one's defects can outnumber so few carriers. At 300 K the gap is too wide for the sums to give them.", "A null Seebeck coefficient at one doping is where the Fermi level would lie over 0.5 eV beyond the gap, which wasn't calculated.", "The highest power factor is sought among the dopings of 10¹⁷ to 10²¹ per cm³ that give the coefficient the carriers' own sign, and leave the Fermi level within 0.5 eV of the gap. At 300, 600 and 900 K it is still rising at one of those limits. At 300, 600 and 900 K its coefficient is under 100 μV/K in size, so the carriers' own conduction of heat would leave a poor thermoelectric.", "The remaining notes are on the crystal's structure and ground state.", "At its size, the gap in r²SCAN+rVV10 is typically 20 to 40% too narrow, by our tests, and can be under half the real one."]}, "run_times": {"this_property": ["r²SCAN single point, 2 runs (10 atoms): 4 s (48 k-points) and 9 s (192 k-points) on 4 vCPUs.", "r²SCAN single point with band energies (10 atoms, 108 k-points, bands at 95 k-points): 5 s on 16 vCPUs (AMD EPYC).", "r²SCAN single point with band energies (10 atoms, 108 k-points, bands at 4 k-points): 9 s on 4 vCPUs (Intel Xeon 6975P-C).", "r²SCAN+SOC single point with band energies, 3 runs (10 atoms, 72 k-points): from 21 s (bands at 9 k-points) to 2.5 min (bands at 38 k-points) on 4 vCPUs, summing to 3.6 min.", "r²SCAN+SOC single point with band energies (10 atoms, 72 k-points, bands at 29 k-points): 10 s on 16 vCPUs (AMD EPYC).", "BoltzTraP2, band interpolation and Boltzmann transport (10 atoms, 9 bands, 109 irreducible k-points): 9 s on 4 vCPUs (AMD EPYC).", "BoltzTraP2, band interpolation and search for valleys (10 atoms, 9 bands, 109 irreducible k-points): 8 s on 4 vCPUs (Intel Xeon).", "Together these used 21 vCPU-minutes."]}}